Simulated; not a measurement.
{"formula": "C10H12I4N2Pb", "space_group": "P2_1/c", "property": "refractive index and optical absorption", "method": {"name": "r²SCAN with spin–orbit coupling, by independent particles, with the shift that would give HSE06's gap without the coupling, and without excitons, local fields or phonons", "program": "dft", "known_error": "In our tests it missed 15 measured gaps of compounds of Tl, Pb or Bi by 0.4 eV on average, mostly too low, and eight refractive indices were 4% too high."}, "notes": ["Each transition is smeared by 0.1 eV, which limits how well an onset is placed.", "Local fields would lower the index and the absorption most for light polarised perpendicular to its layers. In our tests on four layered semiconductors, that index less the one within the layers was 0.2 to 0.6 too high, so a large birefringence may be half the real one, and a small one many times too small or of the wrong sign.", "If this is a halide perovskite, its gap with the coupling is far too narrow: in our tests by 0.5 eV with germanium, and in static cubic cells by 1.1 to 2.1 with tin and 1.5 with lead.", "The remaining notes are on the crystal's structure and ground state.", "Without spin–orbit coupling, the gap in r²SCAN+rVV10 of a halide of Tl or Pb is typically about 10% too narrow.", "With spin–orbit coupling a gap in r²SCAN+rVV10 is usually too narrow, so it needn't be nearer the real one than the gap without."], "caution": "Some of these results are doubtful; see the notes after them.", "structure": {"cell": {"a": 10.997, "b": 8.97, "c": 8.735, "beta": 90.28}, "sites": [["N", "4e", 0.2404, 0.0985, 0.4063], ["H", "4e", 0.1546, 0.065, 0.4363], ["H", "4e", 0.1999, 0.6093, 0.1159], ["H", "4e", 0.2474, 0.2127, 0.4307], ["H", "4e", 0.2486, 0.0846, 0.2879], ["H", "4e", 0.3545, 0.754, 0.2591], ["H", "4e", 0.429, 0.2161, 0.2877], ["Pb", "2a", 0, 0, 0], ["C", "4e", 0.2958, 0.5905, 0.0947], ["C", "4e", 0.3322, 0.0133, 0.4898], ["C", "4e", 0.3838, 0.6729, 0.1754], ["C", "4e", 0.456, 0.0429, 0.4585], ["C", "4e", 0.4949, 0.1505, 0.351], ["I", "4e", 0.0084, 0.6857, 0.8167], ["I", "4e", 0.2884, 0.0332, 0.0145]], "relaxed_in": "r²SCAN+rVV10", "starting_structure": "a measured one from the Crystallography Open Database"}, "values": {"refractive_index_at_long_wavelengths": 2.18, "electronic_permittivity": 4.75, "refractive_index_at_589_nm": 2.49, "refractive_index_at_589_nm_by_polarisation": {"at 24° from a": 2.45, "along b": 2.51, "at 24° from c": 2.51}, "birefringence_at_long_wavelengths": 0.056, "birefringence_at_589_nm": 0.065, "abbe_number": null, "onset_of_direct_absorption_at_1_per_μm_eV": 1.81, "onset_above_band_gap_eV": 0.0, "onset_of_direct_absorption_at_10_per_μm_eV": 2.75, "direct_absorption_at_589_nm_per_μm": 1.5, "efficiency_of_an_ideal_solar_cell_0.5_μm_thick_by_direct_absorption_percent": 24.2}, "ground_state": {"method": "r²SCAN+rVV10", "program": "dft", "energy_above_hull_meV_per_atom": 130, "magnetic_order": "none"}, "notes_on_the_results": {"notes": ["Every transition is moved up by 0.29 eV, which without the coupling would make the least direct gap 2.65 eV, as in HSE06. The coupling narrows r²SCAN's least direct gap by 0.84 eV, to 1.52 eV, which the shift makes 1.81 eV. It narrows r²SCAN's band gap by 0.84 eV, and the same change turns the 2.65 eV in HSE06 into 1.81 eV.", "The absorption at 589 nm is rough: near that height above the edge, a sum on this k-mesh without the coupling is up to 40% off the converged absorption. The absorption that is given below without the coupling is the converged one.", "Some polarisation reaches 1 per μm at 1.81 eV, and at 2.12 eV all of them do, a spread of 0.31 eV. The first polarisation lies along c and the last at 5° from a, 86° apart. In between, the strongest absorption falls back to 1.2 per μm, at 2.04 eV.", "Up to 9 eV, the mean ε₂, smoothed by 0.1 eV, has peaks of 1.0 at 2.3 eV, 4.7 at 3.5 eV, 4.7 at 4.6 eV and 4.2 at 7.6 eV.", "Light of 589 nm lies above the direct gap, so the index there is the real part of a complex one, which we haven't tested and which can change fast with the wavelength. The mean index rises by 0.1426 from 656 to 486 nm, for an Abbe number of 10.5, which doesn't count, since the crystal absorbs at or near those wavelengths.", "Sunlight (AM1.5G) offers 19.4 mA/cm² above the band gap of 1.81 eV, of which a film 500 nm thick on a mirror, with no reflection at its front, absorbs 17.4. With only the radiative loss of a perfect absorber with that gap, a film's efficiency would be 24.2%.", "Without the coupling, by the same functional and shift, absorption would reach 1 per μm at 2.65 eV, which is at its band gap of 2.65 eV; the spread between polarisations would be 0.51 eV; the index at 589 nm would be 2.29; a film's efficiency would be 9.3%.", "The remaining notes are on the crystal's structure and ground state.", "The ground state's band edges weren't searched for again with spin–orbit coupling, so its gap with that may be too wide."]}, "run_times": {"this_property": ["r²SCAN single point, 2 runs (58 atoms): 10 s (12 k-points) and 20 s (54 k-points) on 16 vCPUs (AMD EPYC).", "r²SCAN single point with band energies, 4 runs (58 atoms, 12 k-points): from 11 s (bands at 6 k-points) to 39 s (bands at 59 k-points) on 16 vCPUs (AMD EPYC), summing to 81 s.", "HSE06 single point with band energies (58 atoms, 12 k-points, bands at 6 k-points): 44 s on 32 vCPUs (AMD EPYC).", "r²SCAN+SOC single point with band energies (58 atoms, 12 k-points, with a search for the band edges over many further k-points): 41 s on 16 vCPUs (AMD EPYC).", "r²SCAN+SOC single point with independent-particle optics (58 atoms, 3×3×3 k-mesh, 6×6×6 k-mesh for the optics, 648 bands): 18 min on 16 vCPUs (AMD EPYC).", "r²SCAN single point with independent-particle optics, 2 runs (58 atoms, 324 bands): 68 s (24 k-points, 12-point k-mesh for the optics, k·p interpolation between the k-points) and 3.0 min (3×3×3 k-mesh, 6×6×6 k-mesh for the optics) on 16 vCPUs (AMD EPYC).", "Together these used 6.9 vCPU-hours."]}}